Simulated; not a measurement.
{"formula": "Ca9CdO10", "space_group": "C2/m", "property": "doping limits", "method": {"name": "r²SCAN supercells of the charged native defects, at one k-point, corrected for their size, and set against HSE06's band edges", "program": "VASP 6.6.1, with our DFT code for the band edges and the permittivity, and pydefect 0.10.1 for the correction", "known_error": "Where two crystals' limits differed by 0.75 eV or more, the one with the lower value had reached the higher measured carrier density in 26 of 26 p-type pairs, mostly against three oxides, and 36 of 47 n-type ones, and in wide gaps the limits can be too hopeful by 0.7 eV or more."}, "notes": ["A limit is the Fermi level at which the first of these native defects costs nothing, and says nothing of whether a dopant dissolves or is shallow.", "The remaining notes are on the crystal's structure and ground state.", "The gap in r²SCAN is typically 20 to 30% too narrow, by our tests."], "caution": "Some of these results are doubtful; see the notes after them.", "structure": {"cell": {"a": 5.859, "b": 16.909, "c": 5.859, "beta": 109.48}, "sites": [["Ca", "2a", 0, 0, 0], ["Ca", "4g", 0, 0.2006, 0], ["Ca", "4g", 0, 0.4008, 0], ["Ca", "4h", 0, 0.0994, 0.5], ["Ca", "4h", 0, 0.301, 0.5], ["Cd", "2d", 0, 0.5, 0.5], ["O", "4i", 0.2477, 0, 0.7522], ["O", "8j", 0.2481, 0.1006, 0.248], ["O", "8j", 0.2501, 0.1998, 0.75]], "relaxed_in": "r²SCAN", "starting_structure": "a guess, made by putting other elements into another crystal's structure, and relaxing or resizing it with learned potentials"}, "values": {"host_band_gap_eV": 5.09, "p_type_limit_above_valence_band_eV": 0.24, "n_type_limit_below_conduction_band_eV": 1.46, "growth_for_these_limits": "the best for each doping", "are_only_lower_bounds": true}, "ground_state": {"method": "r²SCAN", "program": "our DFT code", "energy_above_hull_meV_per_atom": 0, "magnetic_order": "none"}, "notes_on_the_results": {"notes": ["The limits are from vacancies of Ca, Cd and O; interstitial Ca, Cd and O; the antisites O on Ca, O on Cd, Ca on O and Cd on O. Of the sites of Ca, only three were calculated. Net charges are in brackets, with any spin. With its electrons paired, each is taken at its usual charges, or, if it has none, at growing charges of both signs, up to one that is too great for it, and beyond 4 only as far as its ions' full charges lead. Unpaired electrons are tried where one of those states has a level for them. A listed state needn't be the defect's stable one anywhere in the gap, and at a high charge may include carriers that the host traps beside it. The supercell has 60 atoms, and its images lie 9.6 Å apart. There, at one mean-value k-point, away from Γ, VASP relaxed 108 defect structures with PBEsol, and then, with r²SCAN, each defect's best at each charge that it held. A relaxation stops, often at its first step in the second functional, once it is predicted to gain under 4 meV more in the first or 8 meV in the second, and that gain is counted. One that runs out of steps may have up to 50 meV left. The size correction (after Kumagai and Oba) uses a static permittivity of 14.3.", "Aligned by the mean electrostatic potential, HSE06's valence-band top lies 0.70 eV below r²SCAN's, and its conduction-band bottom 0.22 eV above r²SCAN's, whose gap is 4.17 eV with the supercell's settings. The chemical potentials are bounded by the crystal's competing phases, calculated in our DFT code with r²SCAN at 0 K, and by O₂ at 1000 K and 1 bar, with free energies from CODATA and the NIST-JANAF tables. Any lower form of its own formula is ignored.", "p-type limit: 0.24 eV, counted from the valence-band top into the gap. With the Fermi level there, the O vacancy (2+) costs nothing. This is in the growth that favours p-type doping most, with chemical potentials, counted from the elements at 0 K, of −5.34 eV for Ca, −1.52 eV for Cd and −1.10 eV for O, in equilibrium with O₂ gas at 1000 K and 1 bar, solid Ca₁₀CdO₁₁ (structure by analogy) and solid Ca₅CdO₆ from OQMD.", "In that growth, with the Fermi level at the valence-band top, the formation energies, in the order in which the donors would pin it, are −0.47 eV for the O vacancy (2+), 2.77 eV for Cd on O (4+), 3.85 eV for Ca on O (4+), 3.05 eV for Cd on O (3+, spin 1/2), 2.87 eV for interstitial Cd (2+), 1.77 eV for the O vacancy (+, spin 1/2), 5.56 eV for Ca on O (3+, spin 1/2), 3.74 eV for interstitial Ca (2+), 4.26 eV for Cd on O (2+), 7.91 eV for Ca on O (2+), 4.17 eV for O on Ca (+, spin 1/2), 7.07 eV for interstitial Cd (+, spin 1/2), 7.59 eV for Cd on O (+, spin 1/2) and 11.43 eV for Ca on O (+, spin 1/2). For O on Cd (2+) there is only a rough estimate from PBEsol, by which it would pin the Fermi level later. Around the O vacancy (2+), its 5 nearest Ca (at first 2.39 Å away) move about 0.15 Å outwards, and its nearest Cd (at first 2.41 Å away) moves about 0.15 Å outwards.", "n-type limit: 1.46 eV, counted from the conduction-band bottom into the gap. With the Fermi level there, the Ca vacancy (2−) costs nothing. This is in the growth that favours n-type doping most, with chemical potentials, counted from the elements at 0 K, of −3.82 eV for Ca, 0.00 eV for Cd and −2.62 eV for O, in equilibrium with elemental Cd, solid Ca₁₀CdO₁₁ (structure by analogy) and solid Ca₅CdO₆ from OQMD. The limit depends on how stable solid Ca₁₀CdO₁₁ and solid Ca₅CdO₆ really are, for which only a predicted structure was used.", "In that growth, with the Fermi level at the conduction-band bottom, the formation energies, in the order in which the acceptors would pin it, are −2.92 eV for the Ca vacancy (2−), −2.74 eV for the Cd vacancy (2−), −1.37 eV for O on Ca (4−), −0.58 eV for O on Cd (4−), −0.35 eV for O on Ca (3−, spin 1/2), −0.19 eV for O on Cd (3−, spin 1/2), 0.40 eV for interstitial O (2−), 0.50 eV for O on Ca (2−), 0.56 eV for O on Cd (2−), 1.17 eV for the Cd vacancy (−, spin 1/2), 9.59 eV for Cd on O (5−, spin 1/2), 9.13 eV for Cd on O (4−, spin 1), 2.38 eV for interstitial O (−, spin 1/2), 9.03 eV for Cd on O (3−, spin 1/2), 8.09 eV for Cd on O (2−, spin 1), 4.07 eV for O on Cd (−, spin 1/2), 4.66 eV for O on Ca (−, spin 1/2) and 7.98 eV for Cd on O (−, spin 1/2). Where a defect costs more at a greater charge, by these energies it never takes that charge with the Fermi level in the gap. Around the Ca vacancy (2−), its 6 nearest O (at first 2.38 Å away) move about 0.15 Å outwards.", "HSE06 often falls short in a gap this wide. DD-RSH-CAM, a hybrid whose exact exchange follows the crystal's screening in r²SCAN, puts the band edges 6.5 eV apart, by our DFT code and without spin–orbit coupling. In oxides that is often 0.5 eV or more too wide. With its edges in place of HSE06's, the same defects would give a p-type limit of 1.24 eV and an n-type limit of 1.87 eV. In our tests on four oxides and nitrides, published n-type limits lay within about 0.2 eV of DD-RSH-CAM's, and three p-type ones between the two hybrids'.", "O on Ca (2+), O on Cd (4+), O on Cd (+), O on Cd (3+) and the Ca vacancy (−) are left out, since each doesn't hold that charge here, and takes electrons from the valence band or from distant atoms. Ca on O (2−) and Ca on O (−) are left out, since each doesn't hold that charge here, and gives electrons to the conduction band or to distant atoms. Whether a defect holds a charge was tested only in PBEsol or r²SCAN, so a state that is left out might be held with the Fermi level between r²SCAN's band edge and HSE06's. The p-type limit lies beyond r²SCAN's own band edge, so such a state could pin the Fermi level sooner. A hole or an electron in a wide orbital that is made of a band's own states is taken to move with that band's edge from r²SCAN to HSE06. The formation energies above include that change, which is 0.70 eV for O on Ca (−, spin 1/2) and 0.43 eV for Cd on O (3−, spin 1/2).", "A self-trapped hole in the perfect crystal, which isn't counted here, costs nothing with the Fermi level 0.51 eV above the valence-band top, so by this method it pins the Fermi level there first."]}, "run_times": {"this_property": ["Our DFT code, r²SCAN single point (20 atoms, 40 k-points): 22 s on 4 vCPUs (Intel Xeon).", "Our DFT code, HSE06 single point with band energies (20 atoms, 24 k-points, bands at 4 k-points): 3.2 min on 16 vCPUs (Intel Xeon).", "Our DFT code, r²SCAN single point with band energies (20 atoms, 75 k-points, bands at 4 k-points): 43 s on 4 vCPUs (Intel Xeon).", "Our DFT code, r²SCAN DFPT Γ-point phonons, permittivity and Born charges with their ground state (20 atoms, 40 k-points, further k-points of its own for the field's response): 29 s on 16 vCPUs (AMD EPYC).", "pydefect, finite-size charge corrections, 143 runs: 1 to 4 s each on 4 vCPUs, summing to 7.0 min.", "Our DFT code, r²SCAN DFPT permittivity and Born charges with their ground state (20 atoms, 40 k-points, further k-points of its own for the field's response): 59 s on 16 vCPUs (Intel Xeon).", "Our DFT code, RPA@r²SCAN dielectric matrix at one q-point with its ground state (20 atoms, 3 k-points, 1,141 empty bands, 150 eV screening cutoff): 20 s on 16 vCPUs (AMD EPYC).", "Our DFT code, DD-RSH-CAM single point (20 atoms, 24 k-points): 95 s on 16 vCPUs (Intel Xeon).", "Our DFT code, DD-RSH-CAM's screened stand-in single point with band energies (20 atoms, 24 k-points, bands at 4 k-points): 2.8 min on 16 vCPUs (Intel Xeon).", "Its runs, timed or not, include those on the perfect crystal, and any on an element, but not those behind its hull of competing phases."]}}